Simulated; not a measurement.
{"formula": "LiSiB", "space_group": "F-43m", "property": "refractive index and optical absorption", "method": {"name": "r²SCAN by independent particles, moved to HSE06's gap, without excitons, local fields, phonons or spin–orbit coupling", "program": "dft", "known_error": "In our tests on 54 crystals with direct gaps over 1.2 eV, it missed the refractive index measured below the gap by 3% on average, while Abbe numbers were about a quarter too high, and absorption near the edge was often only half the measured."}, "caution": "Some of these results are doubtful; see the notes after them.", "values": {"refractive_index_at_long_wavelengths": 3.16, "electronic_permittivity": 9.97, "refractive_index_at_589_nm": 3.41, "abbe_number": null, "onset_of_direct_absorption_at_1_per_μm_eV": 3.13, "onset_above_band_gap_eV": 2.45, "onset_of_direct_absorption_at_10_per_μm_eV": 3.3, "direct_absorption_at_589_nm_per_μm": 0, "efficiency_of_an_ideal_solar_cell_0.5_μm_thick_by_direct_absorption_percent": 0.3}, "structure": {"cell": {"a": 4.993}, "sites": [["Li", "4a", 0, 0, 0], ["Si", "4b", 0.5, 0.5, 0.5], ["B", "4c", 0.25, 0.25, 0.25]], "relaxed_in": "r²SCAN", "starting_structure": "a calculated one from the Materials Project"}, "ground_state": {"method": "r²SCAN", "program": "dft", "energy_above_hull_meV_per_atom": 38, "magnetic_order": "none"}, "notes_on_the_results": {"notes": ["Every transition is moved up by 0.48 eV, which makes the least direct gap 3.13 eV, as in HSE06. The band gap in HSE06 is 0.68 eV, and without phonons nothing is absorbed between the two.", "The transition across r²SCAN's least direct gap, at Γ, is allowed: its Kane energy 2|p|²/m is 11.13 eV, as a mean over polarisations. Several states lie at each end, and the Kane energy is summed over those at one end.", "Up to 10 eV, the mean ε₂, smoothed by 0.1 eV, has a peak of 41 at 5.5 eV.", "The index rises by 0.2192 from 656 to 486 nm, for an Abbe number of 11.0, which doesn't count, since with phonons the crystal would absorb some of that light across its indirect gap.", "Sunlight (AM1.5G) offers 61.1 mA/cm² above the band gap of 0.68 eV, of which a film 500 nm thick on a mirror, with no reflection at its front, absorbs 1.2 by direct transitions. With only the radiative loss of a perfect absorber with that gap, a film's efficiency would be 0.3%. With so indirect a gap a real film also absorbs with a phonon's help, as silicon does, and could be far more efficient.", "The onsets share the error of HSE06's gap. In our tests on 27 semiconductors to which it gave under 1 eV, HSE06 missed the measured gap by 0.2 eV on average.", "The remaining notes are on the crystal's structure and ground state.", "In r²SCAN, a gap as narrow as this crystal's is often half the real one, or less."]}, "run_times": {"this_property": ["HSE06 single point with band energies (3 atoms, 8×8×8 k-mesh, bands at 2 k-points): 5 s on 16 vCPUs (AMD EPYC).", "r²SCAN single point with independent-particle optics, 2 runs (3 atoms, 10×10×10 k-mesh): 4 s (9 empty bands, k·p interpolation between the k-points) and 5 s (1 k-point for the optics, 6 empty bands) on 4 vCPUs (Intel Xeon).", "Together these used 1.9 vCPU-minutes."]}}